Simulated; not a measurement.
{"formula": "AgNi(O2)2", "space_group": "P-1", "property": "Bader charges", "method": {"name": "r²SCAN+U (U = 2.4 eV on Ni), with Bader's analysis of the density", "program": "our DFT code", "known_error": "In our tests on over 100 crystals, our DFT code's and VASP's mean charges of an element differed by 0.01 e in the median, and by about 0.3 e at most, in perchlorates, where our DFT code's match a calculation with all the electrons."}, "notes": ["A Bader charge is not an oxidation state: in a salt it's usually smaller, and in an alloy it also counts how the atoms share the space.", "Our own script averages the atoms' charges, and gives any maximum of the density on a bond between two like atoms of a non-metal or metalloid to those atoms.", "Electrons between the atoms, as in an electride, count as an atom's unless the density has a maximum there.", "The remaining notes are on the crystal's structure and ground state.", "r²SCAN+U can choose the wrong magnetic order, or give one to a crystal that really has none."], "caution": "The crystal's structure or ground state is in some doubt; see the notes after the results.", "values": {"mean_charges_e": {"Ag": 0.95, "Ni": 1.35, "O": -0.57}, "mean_basin_volumes_Å3": {"Ag": 15.2, "Ni": 9.1, "O": 10.0}}, "structure": {"cell": {"a": 4.973, "b": 4.996, "c": 5.866, "alpha": 74.03, "beta": 67.68, "gamma": 89.39}, "sites": [["Ag", "2i", 0.0975, 0.3727, 0.2441], ["Ni", "2i", 0.4054, 0.1205, 0.7474], ["O", "2i", 0.0221, 0.2178, 0.7178], ["O", "2i", 0.2326, 0.9809, 0.1492], ["O", "2i", 0.3702, 0.7521, 0.6484], ["O", "2i", 0.4709, 0.5102, 0.7756]], "relaxed_in": "r²SCAN+U (U = 2.4 eV on Ni)", "starting_structure": "a calculated one from the Alexandria database"}, "ground_state": {"method": "r²SCAN+U", "program": "our DFT code", "energy_above_hull_meV_per_atom": 158, "magnetic_order": "antiferromagnetic"}, "notes_on_the_results": {"notes": ["The remaining notes are on the crystal's structure and ground state.", "The crystal comes out as a metal with its U, which suits insulators: a U favours moments, and an order of charges or orbitals that would open a gap can be missed."]}, "run_times": {"this_property": ["Our DFT code, r²SCAN+U single point with Bader charges (12 atoms, 768 k-points, spin-polarised): 2.8 min on 16 vCPUs (AMD EPYC)."]}}